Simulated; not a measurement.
{"title": "Si₂H₆(g) + H* → SiH₃* + SiH₄(g), at a surface Si atom on H-covered Si(111)", "sort": "exchange with a surface group", "process": "epitaxy on Si from the vapour, or its doping, pretreatment or contamination", "equation": "Si₂H₆(g) + H* → SiH₃* + SiH₄(g)", "surface": "H-covered Si(111): unreconstructed. Each dangling bond bears H. The site is a surface Si atom. In the equation, * marks a group on the surface.", "molecules": ["disilane"], "series": [{"series": "exchange with a surface group, as the face changes (reaction: Si₂H₆(g) + H* → SiH₃* + SiH₄(g); crystal: Si; cover of the other sites: H)", "what_changes": "the face", "here": "(111), at a surface Si atom"}, {"series": "exchange with a surface group, as the reaction changes (crystal: Si; face: (111); cover of the other sites: H; at a surface Si atom)", "what_changes": "the reaction", "here": "Si₂H₆(g) + H* → SiH₃* + SiH₄(g)"}, {"series": "exchange with a surface group, as the crystal changes (reaction: Si₂H₆(g) + H* → SiH₃* + SiH₄(g); face: (111); cover of the other sites: H)", "what_changes": "the crystal", "here": "Si, at a surface Si atom"}], "method": {"slab": "The slab has 8 atomic layers, and was built at the bulk's r²SCAN+rVV10 lattice constants. Its lowest two layers are held, as is the underside's ending of H. The top's reconstruction and cover were chosen, and weren't tested against others. For this record DFT relaxed all but the 27 held atoms of the slab's 90 (Si₇₂H₁₈), in a periodic cell of 11.53 by 11.53 Å at 120° (1.15 nm²) that is 32.5 Å high.", "dft": "Plane-wave PAW DFT in our DFT code, with a cutoff of 510 eV (around which the plane waves fade out), a 2×2 mesh of k-points shifted from Γ by 0.5 and 0.5 of a step, Gaussian smearing of 0.02 eV and a dipole correction. Each gas is one molecule in a box, at the same cutoff. Structures were converged on r²SCAN+rVV10's own forces, to 0.03 eV/Å unless a doubt says otherwise, by our optimiser, in which a learned potential only chooses the next point. Each energy is then a single point with a search for lower electronic states, magnetic ones included. The values in HSE06-D3(BJ), rev-vdW-DF2, RPBE and ωB97M-V are such single points on r²SCAN+rVV10's structures, and not those methods' own minima or saddles. RPBE has no dispersion term, so can put a state that dispersion binds, as it does a large adsorbed molecule, far too high.", "search": "Paths were searched with the potential PET-MAD (PET-MAD-S 1.6, learned from r²SCAN without spin), with D3(BJ) added. From 2 choices of reacting atoms it relaxed 112 poses with the bonds half made, tried to climb from 22 of them to saddles, and drove the bonds from 10 other starts, and found 12 paths, repeats included. The choices were of these sorts: the two bonds swap partners; the molecule's Si atom gives one of its own H atoms to the leaving group, and takes the surface's. 3 of the lowest paths were then tried in DFT. The record gives one that runs downhill from the gas if there is one, and otherwise the lowest, preferring those without side reactions. Each saddle has a negative curvature in DFT, and was followed down on both sides. A lower path, or another reaction altogether, may exist. Any barrier between the gas and the path's start wasn't searched for in DFT.", "clusters": "A value “on a cluster” is the slab's in ωB97M-V, plus the named method's less ωB97M-V's on H16Si6, which is cut from each structure around the reacting atoms, with H on its 9 cut bonds. A gas is its own cluster. Those runs are our DFT code's, all-electron and scalar-relativistic, with the functionals in x2c-TZVPPall with added diffuse functions, and with no counterpoise correction. CCSD(T) is on restricted Hartree–Fock orbitals, with a frozen core and frozen natural orbitals, in x2c-TZVPPall, and MP2 adds the step to x2c-QZVPPall with diffuse functions, without extrapolating. Whatever the cluster leaves out, such as most of a molecule's binding by dispersion, stays the hybrid's. As a test of the cut, the change from r²SCAN+rVV10 to ωB97M-V in the barrier differs by 0.00 eV between cluster and slab, or 0% of that value.", "zero_point_terms": "They are harmonic, from the vibrations of 13 atoms at and around the reacting bonds, with all the others held. Each is for r²SCAN+rVV10's own states, and needn't suit a method whose value is between others.", "warnings": "The optimiser's points go through the program's interface for dynamics, which can warn of a trajectory's energy whenever the search jumps to an unrelated structure. A real change of electronic state at a given structure shows against its single point, and is then listed as a doubt."}, "known_errors": ["This sort of step hasn't been checked against measurements. Where 17 of our saddles' energies from the gas were set against experiments, mostly for small molecules on silicon and metals, r²SCAN+rVV10 was off by 0.38 eV on average (70% of their mean size), and too low in 16. On the same structures the error was 0.30 eV (55%) in rev-vdW-DF2, 0.28 eV (51%) in RPBE.", "In 94 random steps of this kind, a second search with two to four times the tries found a path more than 0.1 eV lower, or one with no barrier, in 6, where barriers averaged 1.0 eV. Six slower ones hadn't ended, and neither search can find a mechanism that wasn't among its routes.", "On our structures, mostly of non-metals, VASP's single points repeated 133 of r²SCAN+rVV10's barriers to 0.008 eV on average (1% of their mean size), and 159 reaction energies to 0.012 eV (1%). A finer k-mesh moved such values by under 0.01 eV on average (under 1%), and by 0.17 eV at most.", "Energies are electronic ones, extrapolated to no smearing, with no zero-point, thermal or entropy terms and no spin–orbit coupling. They hold for this slab and coverage, and the slab's size wasn't varied for this case."], "doubts": ["Some of these results are doubtful; see the notes after them."], "reacting_bonds": {"site_and_mechanism": "the molecule's Si atom gives one of its own H atoms to the leaving group, and takes the surface's", "bonds_to_form": ["Si91–Si5", "Si91–H89", "H96–Si92"], "bonds_to_break": ["Si91–Si92", "Si91–H96", "Si5–H89"]}, "outcome": "One saddle was found on the path.", "values": [{"quantity": "barrier", "definition": "The energy of the saddle less that of the adsorbed complex. The path itself starts 1.62 eV above the latter, and no barrier between those two was calculated.", "eV": {"r²SCAN+rVV10": 1.75, "CCSD(T) on a cluster": 1.83, "HSE06-D3(BJ)": 1.73, "rev-vdW-DF2": 1.63, "RPBE": 1.74, "ωB97M-V": 1.73}, "agreement": "The slab's 4 methods with dispersion span 0.12 eV, or 7% of r²SCAN+rVV10's value.", "zero_point_term_to_add_eV": {"r²SCAN+rVV10": -0.03}}, {"quantity": "saddle's energy from the gas", "definition": "The energy of the saddle less that of the reactants apart. It's negative where the saddle lies below the gas's level.", "eV": {"r²SCAN+rVV10": 1.56, "CCSD(T) on a cluster": 1.57, "HSE06-D3(BJ)": 1.38, "rev-vdW-DF2": 1.4, "RPBE": 1.93, "ωB97M-V": 1.46}, "agreement": "The slab's 4 methods with dispersion agree on the sign, and span 0.18 eV, or 12% of r²SCAN+rVV10's value. RPBE, without dispersion, has the same sign as r²SCAN+rVV10.", "zero_point_term_to_add_eV": {"r²SCAN+rVV10": -0.01}}, {"quantity": "reverse barrier", "definition": "The energy of the saddle less that of the path's end.", "eV": {"r²SCAN+rVV10": 1.98, "CCSD(T) on a cluster": 2.11, "HSE06-D3(BJ)": 1.99, "rev-vdW-DF2": 1.87, "RPBE": 1.9, "ωB97M-V": 1.98}, "agreement": "The slab's 4 methods with dispersion span 0.12 eV, or 6% of r²SCAN+rVV10's value.", "zero_point_term_to_add_eV": {"r²SCAN+rVV10": -0.02}}, {"quantity": "largest rise", "definition": "Each method's own largest rise from one state to a later one, between the reactants and the products, among the states that it calculated. In r²SCAN+rVV10 it's from the adsorbed complex to the saddle.", "eV": {"r²SCAN+rVV10": 1.75, "CCSD(T) on a cluster": 1.83, "HSE06-D3(BJ)": 1.73, "rev-vdW-DF2": 1.63, "RPBE": 1.93, "ωB97M-V": 1.73}, "agreement": "The slab's 4 methods with dispersion span 0.12 eV, or 7% of r²SCAN+rVV10's value.", "zero_point_term_to_add_eV": {"r²SCAN+rVV10": -0.03}}, {"quantity": "adsorption energy", "definition": "The energy of the adsorbed complex less that of the reactants apart. It's negative where the gas binds, before it reacts. Only places near the reacting sites were searched.", "eV": {"r²SCAN+rVV10": -0.19, "CCSD(T) on a cluster": -0.26, "HSE06-D3(BJ)": -0.35, "rev-vdW-DF2": -0.23, "RPBE": 0.19, "ωB97M-V": -0.27}, "agreement": "The slab's 4 methods with dispersion agree on the sign, and span 0.16 eV, or 84% of r²SCAN+rVV10's value. RPBE, without dispersion, has the opposite sign to r²SCAN+rVV10.", "zero_point_term_to_add_eV": {"r²SCAN+rVV10": 0.02}}, {"quantity": "reaction energy", "definition": "The energy of the products apart less that of the reactants apart. It's negative where the step releases energy. The surface after was relaxed from this path's end, and may not be in its lowest form.", "eV": {"r²SCAN+rVV10": -0.3, "CCSD(T) on a cluster": -0.37, "HSE06-D3(BJ)": -0.41, "rev-vdW-DF2": -0.33, "RPBE": -0.07, "ωB97M-V": -0.36}, "agreement": "The slab's 4 methods with dispersion agree on the sign, and span 0.11 eV, or 37% of r²SCAN+rVV10's value. RPBE, without dispersion, has the same sign as r²SCAN+rVV10.", "zero_point_term_to_add_eV": {"r²SCAN+rVV10": -0.01}}, {"quantity": "reaction energy before anything leaves", "definition": "The energy of the path's end less that of the reactants apart.", "eV": {"r²SCAN+rVV10": -0.42, "CCSD(T) on a cluster": -0.53, "HSE06-D3(BJ)": -0.61, "rev-vdW-DF2": -0.47, "RPBE": 0.02, "ωB97M-V": -0.52}, "agreement": "The slab's 4 methods with dispersion agree on the sign, and span 0.19 eV, or 45% of r²SCAN+rVV10's value.", "zero_point_term_to_add_eV": {"r²SCAN+rVV10": 0.01}}, {"quantity": "desorption energy of what leaves", "definition": "The energy of the products apart less that of the path's end. It includes the surface's relaxation afterwards, and no barrier to it was searched for.", "eV": {"r²SCAN+rVV10": 0.12, "CCSD(T) on a cluster": 0.16, "HSE06-D3(BJ)": 0.2, "rev-vdW-DF2": 0.13, "RPBE": -0.09, "ωB97M-V": 0.16}, "agreement": "The slab's 4 methods with dispersion agree on the sign, and span 0.08 eV, or 67% of r²SCAN+rVV10's value. RPBE, without dispersion, has the opposite sign to r²SCAN+rVV10.", "zero_point_term_to_add_eV": {"r²SCAN+rVV10": -0.02}}], "rate_constants": {"about": "log₁₀ of rates in s⁻¹ over one saddle at one site, by harmonic transition-state theory. Each takes its method's energies, and r²SCAN+rVV10's quantum vibrations of the atoms that the zero-point terms cover, with those under 50 cm⁻¹ raised to that. The spread is that of the methods with dispersion. It isn't the whole error, since tunnelling, other paths, anharmonic motion and the other atoms' entropy are left out. None is given where a barrier is too low for the theory, or from a molecule that the method binds by under 3kT. They haven't been checked against measurements, and aren't rates of growth or etching.", "tables": [{"of": "From the gas over the saddle. It's for a free site and an ideal gas at 1 Torr, and holds while adsorbed molecules mostly desorb again. None is given where they would mostly fill the site.", "rates": [{"celsius": 400, "log10_per_second": {"r²SCAN+rVV10": -9.4, "CCSD(T) on a cluster": -9.5, "HSE06-D3(BJ)": -8.1, "rev-vdW-DF2": -8.2, "RPBE": -12.1, "ωB97M-V": -8.6}, "spread_in_decades": 1.4}, {"celsius": 600, "log10_per_second": {"r²SCAN+rVV10": -6.6, "CCSD(T) on a cluster": -6.6, "HSE06-D3(BJ)": -5.5, "rev-vdW-DF2": -5.6, "RPBE": -8.7, "ωB97M-V": -6.0}, "spread_in_decades": 1.1}, {"celsius": 800, "log10_per_second": {"r²SCAN+rVV10": -4.7, "CCSD(T) on a cluster": -4.8, "HSE06-D3(BJ)": -3.9, "rev-vdW-DF2": -4.0, "RPBE": -6.4, "ωB97M-V": -4.2}, "spread_in_decades": 0.9}, {"celsius": 1000, "log10_per_second": {"r²SCAN+rVV10": -3.5, "CCSD(T) on a cluster": -3.5, "HSE06-D3(BJ)": -2.7, "rev-vdW-DF2": -2.8, "RPBE": -4.9, "ωB97M-V": -3.0}, "spread_in_decades": 0.8}]}, {"of": "From the adsorbed complex over the saddle. The molecule can desorb instead, so this doesn't rank gases by how readily they react.", "rates": [{"celsius": 400, "log10_per_second": {"r²SCAN+rVV10": null, "CCSD(T) on a cluster": -1.6, "HSE06-D3(BJ)": -0.8, "rev-vdW-DF2": 0.0, "RPBE": null, "ωB97M-V": -0.8}}, {"celsius": 600, "log10_per_second": {"r²SCAN+rVV10": null, "CCSD(T) on a cluster": 1.5, "HSE06-D3(BJ)": 2.1, "rev-vdW-DF2": null, "RPBE": null, "ωB97M-V": 2.1}}, {"celsius": 800, "log10_per_second": {"r²SCAN+rVV10": null, "CCSD(T) on a cluster": null, "HSE06-D3(BJ)": 3.9, "rev-vdW-DF2": null, "RPBE": null, "ωB97M-V": null}}]}]}, "states": {"about": "All of these are r²SCAN+rVV10's, unless a key names another method. An atom's number is its place in the cell, and a bonded neighbour is any atom within about 1.3 times the sum of the covalent radii, which at a saddle can be a mere contact. Energies count from the surface before the step, with any arriving gas far away. An imaginary wavenumber is from DFT's curvature along a direction that the optimiser's model gave, so its size is a lower limit. Stiff vibrations are the harmonic ones above 1300 cm⁻¹, of the atoms around the reacting bonds alone. Bader's charges are left out where their basins were doubtful, and on a slab with covalent bonds between like atoms, where their signs can mislead. Löwdin's are on another scale, and are too positive by the electrons that their orbitals miss, as their mean shows. A slab's gap and edges are those of the whole thin slab at its k-points, surface states and underside included, so they aren't the material's own. Those points omit Γ, so they can overstate even the slab's gap, and serve only to compare states. Where a molecule has no bound empty level, its LUMO is a state of its box. The dipole is the whole cell's, and is positive where its positive end is on top.", "in_order": [{"state": "the surface before the step", "is": "a minimum", "lengths_Å": {"Si5–H89": 1.5}, "stiff_vibrations_per_cm": [2144], "bonded_neighbours_Å": {"Si5": "H89 1.50, Si18 2.35, Si17 2.35, Si14 2.35", "H89": "Si5 1.50"}, "loewdin_charges_e": {"Si5": 0.15, "H89": -0.05, "mean of all atoms": 0.04}, "gap_eV": {"r²SCAN+rVV10": 1.26, "HSE06-D3(BJ)": 1.67}, "band_edges_from_the_vacuum_eV": {"r²SCAN+rVV10": {"highest_filled": -4.99, "lowest_empty": -3.74}, "HSE06-D3(BJ)": {"highest_filled": -5.22, "lowest_empty": -3.54}}, "dipole_e_Å": 0.0}, {"state": "the arriving gas", "is": "a molecule of Si₂H₆", "lengths_Å": {"H96–Si92": 3.17, "Si91–Si92": 2.34, "Si91–H96": 1.48}, "stiff_vibrations_per_cm": [2209, 2214, 2215, 2216, 2224, 2225], "bonded_neighbours_Å": {"Si91": "H96 1.48, H97 1.48, H98 1.48, Si92 2.34", "Si92": "H95 1.48, H94 1.48, H93 1.48, Si91 2.34", "H96": "Si91 1.48"}, "loewdin_charges_e": {"Si91": 0.4, "Si92": 0.4, "H96": -0.07, "mean of all atoms": 0.05}, "homo_lumo_gap_eV": {"r²SCAN+rVV10": 7.19, "HSE06-D3(BJ)": 7.45}}, {"state": "the adsorbed complex", "is": "a minimum off the path, the lowest that was found with the gas whole, which may lie at another site", "energy_eV": -0.19, "lengths_Å": {"H96–Si92": 3.19, "Si91–Si92": 2.35, "Si91–H96": 1.49, "Si91–H89": 2.78, "Si92–H89": 2.79}, "stiff_vibrations_per_cm": [2144, 2202, 2209, 2210, 2212, 2219, 2220], "bonded_neighbours_Å": {"H89": "Si5 1.50", "Si91": "H98 1.49, H97 1.49, H96 1.49, Si92 2.35", "Si92": "H93 1.49, H95 1.49, H94 1.49, Si91 2.35", "H96": "Si91 1.49"}, "loewdin_charges_e": {"H89": -0.08, "Si91": 0.38, "Si92": 0.38, "H96": -0.06, "mean of all atoms": 0.04}, "gap_eV": {"r²SCAN+rVV10": 1.26, "HSE06-D3(BJ)": 1.67}, "dipole_e_Å": -0.03}, {"state": "the path's start", "is": "a minimum", "energy_eV": 1.43, "lengths_Å": {"Si91–Si5": 4.32, "Si91–H89": 2.92, "H96–Si92": 1.97, "Si91–Si92": 2.47, "Si91–H96": 1.54, "Si5–H89": 1.5}}, {"state": "the saddle", "is": "a saddle", "energy_eV": 1.56, "lengths_Å": {"Si91–Si5": 3.51, "Si91–H89": 2.13, "H96–Si92": 1.61, "Si91–Si92": 2.76, "Si91–H96": 1.68, "Si5–H89": 1.52}, "angles_deg": {"Si92–Si91–Si5": 123, "H96–Si91–Si5": 155, "H89–Si5–Si91": 19, "Si92–Si91–H89": 136, "H96–Si91–H89": 168, "Si5–H89–Si91": 148, "Si91–Si92–H96": 34, "Si91–H96–Si92": 113}, "imaginary_wavenumber_per_cm": 99, "stiff_vibrations_per_cm": [1378, 1579, 1914, 2046, 2073, 2212, 2249, 2267], "bonded_neighbours_Å": {"Si5": "H89 1.52, Si17 2.34, Si14 2.34, Si18 2.35", "H89": "Si5 1.52", "Si91": "H98 1.51, H97 1.52, H96 1.68, Si92 2.76", "Si92": "H93 1.48, H94 1.48, H95 1.49, H96 1.61, Si91 2.76", "H96": "Si92 1.61, Si91 1.68"}, "loewdin_charges_e": {"Si5": 0.19, "H89": -0.08, "Si91": 0.11, "Si92": 0.67, "H96": -0.06, "mean of all atoms": 0.04}, "gap_eV": {"r²SCAN+rVV10": 1.26, "HSE06-D3(BJ)": 1.67}, "dipole_e_Å": -0.02}, {"state": "the path's end", "is": "a minimum", "energy_eV": -0.42, "lengths_Å": {"Si91–Si5": 2.34, "Si91–H89": 1.49, "H96–Si92": 1.48, "Si91–Si92": 4.59, "Si91–H96": 4.3, "Si5–H89": 3.19}, "stiff_vibrations_per_cm": [2196, 2207, 2211, 2231, 2237, 2238, 2243], "bonded_neighbours_Å": {"Si5": "Si91 2.34, Si14 2.35, Si18 2.35, Si17 2.35", "H89": "Si91 1.49", "Si91": "H89 1.49, H98 1.49, H97 1.49, Si5 2.34", "Si92": "H93 1.48, H94 1.48, H96 1.48, H95 1.48", "H96": "Si92 1.48"}, "loewdin_charges_e": {"Si5": 0.01, "H89": -0.06, "Si91": 0.4, "Si92": 0.54, "H96": -0.08, "mean of all atoms": 0.04}, "gap_eV": {"r²SCAN+rVV10": 1.26, "HSE06-D3(BJ)": 1.68}, "dipole_e_Å": 0.0}, {"state": "the surface after the step", "is": "a minimum", "lengths_Å": {"Si91–Si5": 2.34, "Si91–H89": 1.49, "Si5–H89": 3.18}, "stiff_vibrations_per_cm": [2202, 2212, 2214], "bonded_neighbours_Å": {"Si5": "Si91 2.34, Si14 2.35, Si18 2.35, Si17 2.35", "H89": "Si91 1.49", "Si91": "H97 1.49, H89 1.49, H98 1.49, Si5 2.34"}, "loewdin_charges_e": {"Si5": 0.01, "H89": -0.06, "Si91": 0.4, "mean of all atoms": 0.04}, "gap_eV": {"r²SCAN+rVV10": 1.26, "HSE06-D3(BJ)": 1.68}, "band_edges_from_the_vacuum_eV": {"r²SCAN+rVV10": {"highest_filled": -4.99, "lowest_empty": -3.73}, "HSE06-D3(BJ)": {"highest_filled": -5.23, "lowest_empty": -3.55}}, "dipole_e_Å": 0.0}, {"state": "the leaving gas", "is": "a molecule of SiH₄", "lengths_Å": {"H96–Si92": 1.48}, "stiff_vibrations_per_cm": [2236, 2242, 2243, 2244], "bonded_neighbours_Å": {"Si92": "H95 1.48, H93 1.48, H94 1.48, H96 1.48", "H96": "Si92 1.48"}, "loewdin_charges_e": {"Si92": 0.56, "H96": -0.08, "mean of all atoms": 0.05}, "homo_lumo_gap_eV": {"r²SCAN+rVV10": 8.81, "HSE06-D3(BJ)": 9.02}}]}, "structures": {"about": "Positions in Å of the reacting groups and the atoms that hold them, with the vacuum along +z. The slab is periodic in its plane, so two bonded atoms may be printed a cell apart. The minima and saddles are r²SCAN+rVV10's.", "the path's start": "Si5 1.92 5.55 17.65; Si14 1.92 3.33 16.90; Si17 0.00 6.66 16.90; Si18 3.85 6.66 16.90; H89 1.92 5.54 19.15; Si91 3.09 5.04 21.78; Si92 5.24 3.80 21.80; H93 5.62 3.39 20.43; H94 6.33 4.65 22.34; H95 5.14 2.57 22.63; H96 3.96 4.70 23.00; H97 4.30 5.52 20.98; H98 3.19 3.61 21.23", "the saddle": "Si5 1.90 5.56 17.63; Si14 1.93 3.32 16.92; Si17 -0.01 6.66 16.87; Si18 3.85 6.66 16.93; H89 1.78 5.64 19.15; Si91 2.59 5.16 21.05; Si92 4.98 4.20 22.02; H93 5.35 3.44 20.80; H94 5.80 5.42 22.19; H95 5.15 3.32 23.20; H96 3.48 4.65 22.39; H97 3.89 5.62 20.42; H98 2.65 3.75 20.49", "the path's end": "Si5 1.93 5.54 17.67; Si14 1.92 3.33 16.89; Si17 0.00 6.65 16.90; Si18 3.84 6.66 16.89; H89 1.95 6.86 20.58; Si91 1.97 5.49 20.01; Si92 5.43 3.19 21.98; H93 5.78 3.45 20.56; H94 5.24 4.48 22.68; H95 6.52 2.43 22.62; H96 4.17 2.40 22.04; H97 3.22 4.81 20.46; H98 0.81 4.73 20.53"}, "notes_on_the_results": {"doubts": ["The path's start lies 1.62 eV above the adsorbed complex. No path up to it was converged, so a higher saddle may lie there. Or a much easier way may start from that complex."]}, "run_times": ["relaxations with the learned potential PET-MAD and D3(BJ) (90 atoms): 19 s on 8 vCPUs (AMD EPYC).", "search for the step's paths with the learned potential PET-MAD and D3(BJ) (98 atoms): 5,183 s on 16 vCPUs (AMD EPYC).", "r²SCAN+rVV10 relaxation in our DFT code, with the learned potential PET-MAD choosing the steps, 4 runs (90 to 98 atoms): 46 to 108 s each on 16 vCPUs (AMD EPYC, Intel Xeon).", "r²SCAN+rVV10 single point in our DFT code, with a search for lower electronic states, 7 runs (90 to 98 atoms): 99 to 115 s each on 16 vCPUs (AMD EPYC).", "r²SCAN+rVV10 relaxation of a molecule in our DFT code, with the learned potential PET-MAD choosing the steps, 2 runs (5 to 8 atoms): 16 to 28 s each on 8 vCPUs (AMD EPYC, Intel Xeon).", "r²SCAN+rVV10 single point of a molecule in our DFT code, with a search for lower electronic states, 2 runs (5 to 8 atoms): 25 to 34 s each on 8 vCPUs (AMD EPYC).", "r²SCAN+rVV10 search for saddles and their ends in our DFT code, with the learned potential PET-MAD choosing the steps (98 atoms): 1,086 s on 16 vCPUs (AMD EPYC).", "rev-vdW-DF2 single point of a molecule in our DFT code, with a search for lower electronic states, 2 runs (5 to 8 atoms): 11 to 20 s each on 8 vCPUs (AMD EPYC).", "RPBE single point of a molecule in our DFT code, with a search for lower electronic states, 2 runs (5 to 8 atoms): 6 to 11 s each on 8 vCPUs (AMD EPYC).", "HSE06-D3(BJ) single point of a molecule in our DFT code, with a search for lower electronic states, 2 runs (5 to 8 atoms): 13 to 22 s each on 8 vCPUs (AMD EPYC).", "ωB97M-V single point of a molecule in our DFT code, with a search for lower electronic states, 2 runs (5 to 8 atoms): 54 to 55 s each on 8 vCPUs (AMD EPYC).", "rev-vdW-DF2 single point in our DFT code, with a search for lower electronic states (90 atoms): 67 s on 16 vCPUs (AMD EPYC).", "RPBE single point in our DFT code, with a search for lower electronic states (90 atoms): 50 s on 16 vCPUs (AMD EPYC).", "HSE06-D3(BJ) single point in our DFT code, with a search for lower electronic states (90 atoms): 16 s on one H200.", "ωB97M-V single point in our DFT code, with a search for lower electronic states (90 atoms): 55 s on one H200.", "rev-vdW-DF2 single points on 4 structures in our DFT code, with a search for lower electronic states (98 atoms): 268 s on 16 vCPUs (AMD EPYC).", "RPBE single points on 4 structures in our DFT code, with a search for lower electronic states (98 atoms): 202 s on 16 vCPUs (AMD EPYC).", "HSE06-D3(BJ) single points on 4 structures in our DFT code, with a search for lower electronic states (98 atoms): 74 s on one H200.", "ωB97M-V single points on 4 structures in our DFT code, with a search for lower electronic states (98 atoms): 195 s on one H200.", "r²SCAN+rVV10 force constants by finite differences in our DFT code, 5 runs (90 to 98 atoms): 388 to 1,102 s each on 16 vCPUs (AMD EPYC).", "r²SCAN+rVV10 force constants by finite differences in our DFT code, 2 runs (5 to 8 atoms): 80 to 82 s each on 8 vCPUs (AMD EPYC, Intel Xeon).", "single points of a molecule or a capped cluster in HSE06-D3(BJ), ωB97M-V, r²SCAN+rVV10, in a triple-zeta basis, in our DFT code, 7 runs (5 to 22 atoms): 5 to 19 s each on 8 vCPUs (AMD EPYC).", "CCSD(T) of a molecule or a capped cluster in a triple-zeta basis, with MP2 in a quadruple-zeta one, in our DFT code, 4 runs (5 to 17 atoms): 6 to 108 s each on 8 vCPUs (AMD EPYC).", "CCSD(T) of a molecule or a capped cluster in a triple-zeta basis, with MP2 in a quadruple-zeta one, in our DFT code, 3 runs (22 atoms): 111 to 126 s each on 16 vCPUs (AMD EPYC)."]}